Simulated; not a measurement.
{"formula": "CoInPaS3", "space_group": "Cmcm", "property": "orbital make-up of the electronic states", "method": {"name": "r²SCAN, with Löwdin's projections of the states", "program": "our DFT code", "known_error": "In our tests on 61 crystals, our DFT code and VASP agreed within 0.05 eV on a centre and 1 point on a share nine times in ten, but another choice of orbitals often changes a share by 10 to 60% of itself, and typically moves a centre by 0.1 eV, or by 0.3 for an early metal's d and 0.7 for a metal's p."}, "notes": ["Our DFT code projects the states on free atoms' orbitals, made orthogonal by Löwdin's method, and our own script averages over energy, so counts and shares are approximate.", "A shell's centre is the mean energy of the middle 80% of its filled states, over all its element's atoms, and its marks are the means around their 10% and 90% points. Its count includes its share of the bonds, so a formally empty shell has one too.", "Energies are from the Fermi level, and states are counted down to −12 eV, or −17 for In 5s, In 5p, Pa 6d and S 3p. A shell may have gaps between its marks, so its centre is a mean and needn't be a level. Weight in a distant band can pull a mark far out, and the centre too.", "In reality the 5f states of Pa are much changed by spin–orbit coupling and by correlation, which are left out, so their figures are only a rough guide.", "Densities of states are of both spins, and are converged to about 5%, except beside narrow peaks and in dips. Those at the Fermi level are averaged over about 0.1 eV, so beside a steep edge they take in its tail.", "The rest of the states lies in shells that aren't named, such as most elements' outer s, or in no orbital, as between the atoms. Most metals' empty p shells aren't projected on, so their neighbours' counts and shares take in part of that weight.", "The d shell of Pa is wide enough to take in part of the neighbours' states, so its weight in the filled states and at the Fermi level can be too high.", "These states are calculated without spin–orbit coupling, which would split In 5p.", "The remaining notes are on the crystal's structure and ground state.", "Few compounds of Pa have been made, so a missing competing phase is likelier than usual.", "A partly filled 5f shell has several states in r²SCAN, and a calculation can end in one that is up to 0.1 eV per atom above the lowest, with another gap and another ranking of the magnetic orders. In our tests, r²SCAN's volumes for metals with moments on uranium, plutonium or americium ran from 6% too small to 15% too large.", "The ground state's moments on protactinium are the spins alone, without the orbital moments that spin–orbit coupling brings. The real moments on protactinium, and their order, may be quite different, and in many such metals they vanish.", "DFT can miss strong correlation in the 5f bands of protactinium, so the real states at the Fermi level may be quite different.", "Without a U, r²SCAN can turn an insulating sulfide or selenide with moments into a metal, as r²SCAN did GaV₄S₈ in our tests, though most such metals had no gap in HSE06 either.", "r²SCAN can give a metal moments that are too large, or that the real one lacks, and can choose the wrong order.", "r²SCAN puts the magnetic metals Cr, Fe and Co too low in energy beside many of their compounds, so this crystal's energy above the hull may be too high."], "caution": "The crystal's structure or ground state is in some doubt; see the notes after the results.", "values": {"filled_shells": {"Co 3d": {"electrons_per_atom": 7.7, "centre_eV": -2.39, "lower_mark_eV": -4.7, "upper_mark_eV": -0.8}, "In 5s": {"electrons_per_atom": 1.9, "centre_eV": -3.77, "lower_mark_eV": -6.5, "upper_mark_eV": -1.7}, "In 5p": {"electrons_per_atom": 0.9, "centre_eV": null, "lower_mark_eV": null, "upper_mark_eV": -1.8}, "Pa 6d": {"electrons_per_atom": 2.9, "centre_eV": null, "lower_mark_eV": null, "upper_mark_eV": -1.3}, "Pa 5f": {"electrons_per_atom": 1.7, "centre_eV": -1.85, "lower_mark_eV": -4.5, "upper_mark_eV": -0.3}, "S 3p": {"electrons_per_atom": 4.4, "centre_eV": -4.12, "lower_mark_eV": -5.8, "upper_mark_eV": -2.1}}, "states_at_the_fermi_level_per_eV_per_atom": 0.22, "mean_states_per_eV_per_atom_in_ranges_from_the_fermi_level": {"−1.5 to 0 eV": 0.46, "−0.3 to 0 eV": 0.34, "0 to 0.3 eV": 0.17, "0 to 1.5 eV": 1.37}, "shares_at_the_fermi_level_percent": {"Co 3d": 44, "Pa 5f": 23, "Pa 6d": 12, "S 3p": 12, "In 5p": 3, "In 5s": 1, "the rest": 5}, "states_at_the_fermi_level_per_eV_per_atom_of_its_element": {"Co 3d": 0.58, "In 5s": 0.009, "In 5p": 0.034, "Pa 6d": 0.16, "Pa 5f": 0.31, "S 3p": 0.052}}, "structure": {"cell": {"a": 3.755, "b": 14.629, "c": 10.053}, "sites": [["Co", "4c", 0, 0.4675, 0.25], ["In", "4c", 0, 0.7521, 0.25], ["Pa", "4a", 0, 0, 0], ["S", "4c", 0, 0.0639, 0.25], ["S", "8f", 0, 0.374, 0.0687]], "relaxed_in": "r²SCAN", "starting_structure": "a calculated one from the Alexandria database"}, "ground_state": {"method": "r²SCAN", "program": "our DFT code", "energy_above_hull_meV_per_atom": 77, "magnetic_order": "ferrimagnetic", "kind_of_order_is_decided_in_this_method": false}, "notes_on_the_results": {"notes": ["Part of In 5p lies far down, among the s bands, which pull its lower mark down to −13.5 eV, and can pull its centre too, which comes out at −5.46 eV, so neither is given as a value.", "Part of Pa 6d lies far down, among the s bands, which pull its lower mark down to −13.7 eV, and can pull its centre too, which comes out at −5.21 eV, so neither is given as a value.", "Within 1.5 eV of the Fermi level the density of states, per eV and atom and averaged over about 0.1 eV, is highest (2.74) at +1.20 eV. Within 1.5 eV of the Fermi level it is lowest (0.15) at +0.15 eV.", "The remaining notes are on the crystal's structure and ground state.", "The magnetic order is undecided, since the lowest states are too close to rank with confidence."]}, "run_times": {"this_property": ["Our DFT code, r²SCAN single point with density of states (12 atoms, 400 k-points, 2,268-point k-mesh for the density of states, spin-polarised): 3.8 min on 16 vCPUs (Intel Xeon)."]}}